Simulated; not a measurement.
{"formula": "LaCoF7", "space_group": "P2_1/c", "property": "altermagnetism and spin splitting", "method": {"name": "r²SCAN+U (U = 2.3 eV on Co)", "program": "dft", "known_error": "Its classing of a given order agreed with a second analysis for all 137 antiferromagnets in our tests, so it is as sure as the calculated order and structure."}, "notes": ["These values belong to the calculated collinear order, which may well not be the real one, and another order would have others.", "In the calculated order, spins are opposed in half of the Co–Co pairs at 5.30 Å and in all at 5.38 Å. The real crystal's pattern can be another.", "The remaining notes are on the crystal's structure and ground state.", "In our tests on five chlorides and bromides, the gap in r²SCAN with a U was up to 1.5 eV too narrow. We have tested no fluoride, whose gap may be several eV too narrow.", "r²SCAN+U can choose the wrong magnetic order, or give one to a crystal that really has none."], "caution": "Some of these results are doubtful; see the notes after them.", "values": {"is_altermagnet": false, "largest_spin_moment_within_a_sphere_μB": 0.89, "best_other_order_less_best_altermagnet_meV_per_magnetic_atom": -0.3}, "structure": {"cell": {"a": 9.088, "b": 5.31, "c": 12.185, "beta": 119.12}, "sites": [["La", "4e", 0.1911, 0.2363, 0.2614], ["Co", "4e", 0.2775, 0.7428, 0.0418], ["F", "4e", 0.041, 0.6392, 0.7223], ["F", "4e", 0.0536, 0.7368, 0.9552], ["F", "4e", 0.2702, 0.5678, 0.1646], ["F", "4e", 0.2706, 0.0248, 0.1183], ["F", "4e", 0.2863, 0.0412, 0.4667], ["F", "4e", 0.2896, 0.5801, 0.4221], ["F", "4e", 0.5014, 0.7364, 0.1318]], "relaxed_in": "r²SCAN+U (U = 2.3 eV on Co)", "starting_structure": "a guess, made by putting other elements into another crystal's structure, and relaxing or resizing it with learned potentials"}, "ground_state": {"method": "r²SCAN+U", "program": "dft", "energy_above_hull_meV_per_atom": 0, "magnetic_order": "antiferromagnetic", "kind_of_order_is_decided_in_this_method": false}, "notes_on_the_results": {"notes": ["It isn't an altermagnet, since an inversion takes one spin's atoms to the other's, which makes the two spins' bands the same at every k-point. Of the orders that were searched, the best altermagnet lies within 0.5 meV per Co of it, which is too close to rank. That compares the best order of each sort on the structure and k-points of the search's rougher runs, and so leaves out what each gains by relaxing.", "The remaining notes are on the crystal's structure and ground state.", "The magnetic order is undecided, since the lowest states are too close to rank with confidence.", "The gap depends on the order: in r²SCAN+U and on the same k-points, another state, with a net moment of 0.5 μB per formula unit, has a gap that is 0.11 eV narrower."]}}